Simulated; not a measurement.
{"formula": "BaLaGaO4", "space_group": "P2_12_12_1", "property": "phonon spectrum", "method": {"name": "harmonic phonons by finite displacements in r²SCAN", "program": "The DFT code for the forces and phonopy 4.13 for the interpolation, with our own scripts for the force constants and sums", "known_error": "In our tests of r²SCAN on insulators without moments, the highest optical frequency at Γ, without any longitudinal shift, was typically 1.3% from the measured one (91 crystals) and the entropy at 298 K 1.2% (62), with nine in ten within about 6 and 4%, but one soft polar mode was 30% too low."}, "notes": ["The force constants are from frozen waves at 8 distinct wavevectors, on a superlattice that is at least 11 Å across.", "The LO–TO splitting is from Born charges and ε∞ found by perturbation theory with r²SCAN.", "The optical frequencies at Γ are without the shift of the longitudinal modes.", "The sums over the modes are given whether or not the crystal survives to each temperature, and leave out anharmonicity and thermal expansion.", "An instability between the calculated wavevectors could be missed, as could a weak one to a uniform strain.", "The Debye temperature is that of a Debye spectrum with the same mean frequency, and can lie far from the usual one, which rests on the sound waves.", "The dispersion's lines are in the reciprocal axes of the conventional cell, and run from Γ up to the wave that doubles the primitive cell. A point with * is interpolated, which is least sure for the lowest branches, and can make a real mode imaginary. At ζ = 0 the longitudinal modes have their shift for that direction.", "Wavevectors q are in the reciprocal axes of the conventional cell.", "The remaining notes are on the crystal's structure and ground state.", "The gap in r²SCAN is typically 20 to 30% too narrow, by our tests."], "structure": {"cell": {"a": 5.913, "b": 7.264, "c": 10.011}, "sites": [["Ba", "4a", 0.0096, 0.0812, 0.4206], ["La", "4a", 0.0146, 0.2469, 0.7997], ["Ga", "4a", 0.0143, 0.5317, 0.4158], ["O", "4a", 0.0016, 0.4007, 0.5746], ["O", "4a", 0.1474, 0.7516, 0.4633], ["O", "4a", 0.2416, 0.4421, 0.3044], ["O", "4a", 0.2456, 0.9879, 0.1808]], "relaxed_in": "r²SCAN", "starting_structure": "a measured one from the Crystallography Open Database"}, "values": {"has_imaginary_modes": false, "highest_frequency_cm-1": 703, "optical_frequencies_at_gamma_cm-1": [56, 68, 68, 73, 75, 79, 82, 84, 88, 97, 98, 99, 99, 109, 111, 112, 113, 119, 125, 125, 131, 144, 144, 145, 147, 155, 157, 162, 172, 172, 173, 183, 185, 185, 193, 193, 197, 200, 212, 212, 216, 227, 229, 232, 242, 246, 253, 270, 271, 281, 292, 293, 297, 311, 314, 317, 327, 332, 360, 361, 372, 390, 392, 409, 414, 552, 554, 560, 561, 573, 593, 602, 610, 617, 622, 624, 663, 686, 686, 691, 699], "highest_longitudinal_frequency_at_gamma_cm-1": 703, "frequencies_at_zone_boundary_cm-1": {"q = (0, 0, 1/2)": [44, 44, 46, 46, 63, 63, 79, 79, 84, 84, 90, 90, 96, 96, 97, 97, 114, 114, 114, 114, 121, 121, 133, 133, 135, 135, 148, 148, 162, 162, 163, 163, 176, 176, 181, 181, 195, 195, 198, 198, 204, 204, 222, 222, 232, 232, 236, 236, 248, 248, 275, 275, 286, 286, 298, 298, 315, 315, 333, 333, 354, 354, 374, 374, 383, 383, 443, 443, 557, 557, 561, 561, 581, 581, 609, 609, 620, 620, 670, 670, 689, 689, 697, 697], "q = (0, 1/2, 0)": [50, 50, 59, 59, 68, 68, 75, 75, 86, 86, 92, 92, 101, 101, 104, 104, 111, 111, 119, 119, 123, 123, 128, 128, 141, 141, 158, 158, 164, 164, 168, 168, 172, 172, 186, 186, 191, 191, 193, 193, 200, 200, 214, 214, 231, 231, 236, 236, 252, 252, 272, 272, 292, 292, 304, 304, 318, 318, 326, 326, 332, 332, 391, 391, 398, 398, 417, 417, 552, 552, 574, 574, 582, 582, 613, 613, 640, 640, 645, 645, 686, 686, 696, 696], "q = (1/2, 0, 1/2)": [53, 53, 65, 65, 75, 75, 76, 76, 80, 80, 86, 86, 96, 96, 96, 96, 114, 114, 125, 125, 134, 134, 134, 134, 145, 145, 167, 167, 168, 168, 175, 175, 185, 185, 190, 190, 196, 196, 209, 209, 212, 212, 221, 221, 232, 232, 235, 235, 261, 261, 283, 283, 292, 292, 296, 296, 314, 314, 334, 334, 355, 355, 378, 378, 392, 392, 397, 397, 561, 561, 577, 577, 601, 601, 601, 601, 623, 623, 667, 667, 686, 686, 688, 688], "q = (1/2, 0, 0)": [55, 55, 61, 61, 74, 74, 76, 76, 80, 80, 89, 89, 95, 95, 111, 111, 117, 117, 127, 127, 129, 129, 140, 140, 150, 150, 159, 159, 169, 169, 173, 173, 178, 178, 186, 186, 194, 194, 212, 212, 215, 215, 222, 222, 228, 228, 234, 234, 265, 265, 278, 278, 288, 288, 302, 302, 319, 319, 332, 332, 355, 355, 377, 377, 388, 388, 400, 400, 561, 561, 576, 576, 599, 599, 610, 610, 617, 617, 670, 670, 680, 680, 692, 692], "q = (0, 1/2, 1/2)": [62, 62, 62, 62, 65, 65, 68, 68, 83, 83, 96, 96, 105, 105, 106, 106, 111, 111, 117, 117, 131, 131, 143, 143, 144, 144, 153, 153, 156, 156, 168, 168, 175, 175, 177, 177, 191, 191, 199, 199, 202, 202, 205, 205, 222, 222, 234, 234, 254, 254, 276, 276, 296, 296, 306, 306, 308, 308, 324, 324, 332, 332, 383, 383, 396, 396, 430, 430, 553, 553, 573, 573, 582, 582, 612, 612, 640, 640, 647, 647, 686, 686, 696, 696], "q = (1/2, 1/2, 0)": [68, 68, 71, 71, 78, 78, 79, 79, 89, 89, 95, 95, 98, 98, 105, 105, 122, 122, 130, 130, 136, 136, 139, 139, 157, 157, 158, 158, 167, 167, 172, 172, 186, 186, 188, 188, 193, 193, 203, 203, 212, 212, 217, 217, 234, 234, 238, 238, 278, 278, 279, 279, 293, 293, 295, 295, 307, 307, 324, 324, 356, 356, 381, 381, 386, 386, 398, 398, 570, 570, 575, 575, 598, 598, 604, 604, 641, 641, 650, 650, 680, 680, 690, 690], "q = (1/2, 1/2, 1/2)": [69, 69, 69, 69, 79, 79, 79, 79, 89, 89, 89, 89, 101, 101, 101, 101, 118, 118, 118, 118, 139, 139, 139, 139, 153, 153, 153, 153, 178, 178, 178, 178, 182, 182, 182, 182, 197, 197, 197, 197, 224, 224, 224, 224, 239, 239, 239, 239, 272, 272, 272, 272, 292, 292, 292, 292, 318, 318, 318, 318, 366, 366, 366, 366, 394, 394, 394, 394, 573, 573, 573, 573, 600, 600, 600, 600, 645, 645, 645, 645, 685, 685, 685, 685]}, "dispersion_cm-1": {"(ζ, 0, 0)": {"ζ = 0": [0, 0, 0, 56, 68, 70, 73, 75, 79, 82, 84, 88, 97, 99, 99, 109, 111, 112, 113, 114, 119, 125, 128, 131, 144, 145, 145, 147, 155, 157, 162, 172, 172, 173, 183, 185, 190, 193, 193, 197, 211, 212, 215, 227, 229, 232, 239, 242, 246, 254, 270, 271, 281, 293, 297, 311, 314, 317, 325, 327, 360, 361, 368, 382, 390, 409, 411, 414, 552, 554, 561, 573, 583, 602, 602, 610, 617, 622, 663, 677, 686, 686, 691, 703], "ζ = 1/4*": [31, 41, 59, 65, 70, 70, 72, 78, 80, 82, 85, 90, 96, 101, 104, 104, 114, 114, 120, 124, 126, 129, 132, 136, 144, 149, 153, 158, 160, 161, 170, 173, 180, 180, 184, 186, 191, 193, 195, 200, 205, 209, 216, 222, 229, 235, 241, 247, 251, 265, 270, 280, 281, 290, 294, 314, 316, 322, 326, 331, 354, 355, 374, 379, 393, 398, 405, 406, 555, 560, 571, 571, 590, 601, 602, 614, 616, 621, 665, 673, 682, 686, 692, 697], "ζ = 1/2": [55, 55, 61, 61, 74, 74, 76, 76, 80, 80, 89, 89, 95, 95, 111, 111, 117, 117, 127, 127, 129, 129, 140, 140, 150, 150, 159, 159, 169, 169, 173, 173, 178, 178, 186, 186, 194, 194, 212, 212, 215, 215, 222, 222, 228, 228, 234, 234, 265, 265, 278, 278, 288, 288, 302, 302, 319, 319, 332, 332, 355, 355, 377, 377, 388, 388, 400, 400, 561, 561, 576, 576, 599, 599, 610, 610, 617, 617, 670, 670, 680, 680, 692, 692]}, "(0, ζ, 0)": {"ζ = 0": [0, 0, 0, 56, 68, 68, 73, 75, 80, 84, 85, 88, 97, 98, 99, 100, 109, 111, 112, 113, 120, 125, 125, 132, 144, 145, 147, 148, 155, 162, 171, 172, 173, 183, 185, 185, 193, 193, 193, 200, 210, 212, 212, 216, 228, 229, 232, 242, 247, 253, 271, 279, 281, 292, 297, 311, 311, 317, 327, 332, 360, 361, 372, 384, 392, 399, 414, 427, 552, 554, 560, 573, 579, 593, 610, 617, 622, 624, 652, 668, 686, 686, 694, 699], "ζ = 1/4*": [26, 31, 54, 61, 67, 70, 71, 77, 80, 83, 90, 91, 95, 98, 100, 104, 107, 113, 116, 119, 121, 122, 128, 135, 140, 147, 149, 150, 153, 167, 169, 172, 178, 179, 182, 187, 188, 194, 195, 196, 204, 204, 213, 221, 222, 232, 236, 239, 246, 254, 270, 276, 289, 295, 298, 307, 313, 314, 327, 331, 345, 346, 381, 391, 395, 399, 414, 424, 552, 553, 566, 575, 578, 589, 612, 615, 625, 633, 651, 659, 686, 689, 692, 698], "ζ = 1/2": [50, 50, 59, 59, 68, 68, 75, 75, 86, 86, 92, 92, 101, 101, 104, 104, 111, 111, 119, 119, 123, 123, 128, 128, 141, 141, 158, 158, 164, 164, 168, 168, 172, 172, 186, 186, 191, 191, 193, 193, 200, 200, 214, 214, 231, 231, 236, 236, 252, 252, 272, 272, 292, 292, 304, 304, 318, 318, 326, 326, 332, 332, 391, 391, 398, 398, 417, 417, 552, 552, 574, 574, 582, 582, 613, 613, 640, 640, 645, 645, 686, 686, 696, 696]}, "(0, 0, ζ)": {"ζ = 0": [0, 0, 0, 56, 68, 69, 73, 75, 79, 82, 84, 88, 97, 98, 99, 99, 109, 111, 112, 119, 124, 125, 125, 131, 144, 144, 145, 147, 155, 157, 163, 171, 172, 178, 183, 185, 191, 193, 197, 200, 208, 212, 216, 227, 229, 232, 242, 246, 246, 253, 270, 271, 282, 292, 293, 306, 311, 314, 327, 332, 359, 361, 372, 376, 390, 392, 409, 460, 552, 560, 561, 561, 573, 593, 602, 612, 617, 624, 663, 678, 686, 691, 696, 699], "ζ = 1/4*": [23, 25, 45, 57, 63, 63, 66, 78, 80, 86, 89, 89, 96, 97, 100, 105, 110, 111, 114, 118, 119, 123, 128, 129, 143, 146, 149, 149, 151, 158, 160, 171, 174, 176, 183, 184, 192, 196, 197, 199, 205, 211, 217, 223, 228, 234, 241, 242, 245, 252, 272, 273, 285, 288, 297, 302, 313, 315, 332, 332, 352, 367, 368, 378, 381, 389, 425, 456, 554, 559, 561, 561, 575, 588, 605, 611, 618, 623, 665, 676, 687, 690, 696, 698], "ζ = 1/2": [44, 44, 46, 46, 63, 63, 79, 79, 84, 84, 90, 90, 96, 96, 97, 97, 114, 114, 114, 114, 121, 121, 133, 133, 135, 135, 148, 148, 162, 162, 163, 163, 176, 176, 181, 181, 195, 195, 198, 198, 204, 204, 222, 222, 232, 232, 236, 236, 248, 248, 275, 275, 286, 286, 298, 298, 315, 315, 333, 333, 354, 354, 374, 374, 383, 383, 443, 443, 557, 557, 561, 561, 581, 581, 609, 609, 620, 620, 670, 670, 689, 689, 697, 697]}}, "density_of_states": {"bin_width_cm-1": 40, "percent_of_modes": [0, 9, 13, 11, 13, 10, 5, 8, 5, 5, 2, 0, 0, 1, 6, 5, 3, 4]}, "mean_frequency_cm-1": 279, "mean_frequency_by_element_cm-1": {"Ba": 99, "La": 137, "Ga": 256, "O": 366}, "debye_temperature_of_the_mean_frequency_K": 536, "widest_gap_cm-1": 92, "branch_groups": [{"branches": 68, "range_cm-1": [0, 460], "kinetic_energy_percent": {"O": 49, "Ba": 18, "La": 18, "Ga": 15}}, {"branches": 16, "range_cm-1": [552, 703], "kinetic_energy_percent": {"O": 90, "Ga": 10}}], "zero_point_energy_meV_per_atom": 51.9, "vibrational_free_energy_meV_per_atom": {"50 K": 52, "100 K": 49, "200 K": 35, "298 K": 12, "600 K": -96, "1000 K": -296}, "vibrational_entropy_J_per_K_mol_atoms": {"50 K": 2.4, "100 K": 8.0, "200 K": 18.2, "298 K": 25.9, "600 K": 41.7, "1000 K": 54.0}, "isochoric_heat_capacity_J_per_K_mol_atoms": {"50 K": 5.1, "100 K": 11.3, "200 K": 17.8, "298 K": 20.8, "600 K": 23.7, "1000 K": 24.5}, "isochoric_specific_heat_at_298_K_J_per_g_K": 0.355, "mean_on_site_force_constant_N_per_m": {"Ba": 99, "La": 186, "Ga": 374, "O": 159}, "rms_displacement_along_one_axis_at_298_K_Å": {"Ba": 0.092, "La": 0.072, "Ga": 0.07, "O": 0.101}, "rms_displacement_along_one_axis_at_0_K_Å": {"Ba": 0.038, "La": 0.033, "Ga": 0.037, "O": 0.063}, "rms_displacement_by_axis_at_298_K_Å": {"Ba": {"a": 0.096, "b": 0.09, "c": 0.089}, "La": {"a": 0.071, "b": 0.073, "c": 0.071}, "Ga": {"a": 0.068, "b": 0.075, "c": 0.066}, "O": {"a": 0.099, "b": 0.104, "c": 0.1}}}, "ground_state": {"method": "r²SCAN", "program": "dft", "energy_above_hull_meV_per_atom": 0, "magnetic_order": "none"}, "notes_on_the_results": {"notes": ["The zone's boundary is listed only where a wave doubles the cell. The softest mode there has 40% of its kinetic energy on Ba, 30% on La, 16% on Ga and 14% on O, and moves the atoms mostly along b."]}, "run_times": {"this_property": ["r²SCAN single point (28 atoms, 32 k-points): 40 s on 4 vCPUs (AMD EPYC).", "r²SCAN single point, 189 runs: from 12 s (28 atoms, 32 k-points) to 52 s (56 atoms, 16 k-points) on 16 vCPUs (AMD EPYC), summing to 95 min.", "r²SCAN DFPT permittivity and Born charges with their ground state (28 atoms, 24 k-points, further k-points of its own for the field's response): 75 s on 16 vCPUs (Intel Xeon).", "phonopy, phonon spectrum and thermal properties from given force constants (28 atoms): 6 s on 4 vCPUs (AMD EPYC).", "phonopy, phonon density of states from given force constants (28 atoms): 3 s on 4 vCPUs (AMD EPYC).", "phonopy, phonon dispersion from given force constants (28 atoms): 2 s on 4 vCPUs (AMD EPYC).", "Together these used 26 vCPU-hours."]}}